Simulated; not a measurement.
{"formula": "LiNiPO4", "space_group": "Pnma", "property": "the optical frequencies, with the atoms that move in each", "method": {"name": "lattice dynamics at Γ, starting from the crystal as relaxed in PBE+D3", "program": "our DFT code", "run_in": "PBE+D3", "as_run": ["Our DFT code calculated the vibrations at Γ by perturbation theory in PBE+D3, for the relaxed crystal, in its magnetic order."], "in_general": "The harmonic frequencies at the zone centre of the primitive cell are calculated in the ground state's own method and magnetic order, for a metal or an insulator. They leave out the longitudinal shift, anharmonicity and the rest of the zone, so they can't show that a crystal is stable. Against 15 or more crystals' measurements, r²SCAN's and HSE06's highest frequency was typically 2 or 3% off, more if soft. Our DFT code gives the force constants, or VASP the forces on displaced atoms, from which our own scripts take them. The scripts impose the crystal's symmetry and the acoustic sum rule, and find the modes."}, "notes": ["Our DFT code calculated the vibrations at Γ by perturbation theory in PBE+D3, for the relaxed crystal, in its magnetic order."], "caution": "Some of these results are doubtful; see the notes after them.", "values": {"lowest_optical_vibration_at_Γ_in_cm⁻¹": 110, "highest_vibration_at_Γ_without_the_longitudinal_shift_in_cm⁻¹": 1082}, "structure": {"cell": {"a": 10.02, "b": 5.853, "c": 4.68}, "sites": [["Li", "4a", 0, 0, 0], ["Ni", "4c", 0.2258, 0.25, 0.4859], ["P", "4c", 0.4066, 0.25, 0.9188], ["O", "4c", 0.0505, 0.25, 0.7056], ["O", "4c", 0.4034, 0.25, 0.2462], ["O", "8d", 0.1659, 0.5399, 0.2757]], "relaxed_in": "PBE+D3", "starting_structure": "a measured one from the Crystallography Open Database"}, "notes_on_the_results": {"notes": ["Optical vibrations at Γ in cm⁻¹, each with the element that has the largest share of its kinetic energy: 110 (54% Ni), 118 (61% Ni), 123 (44% O), 155 (54% O), 164 (70% Ni), 169 (64% Ni), 179 (45% O), 181 (44% O), 181 (82% O), 188 (82% Ni), 189 (60% Li), 192 (70% Ni), 194 (85% O), 195 (91% Ni), 211 (53% Li), 214 (42% O), 224 (37% Li), 232 (45% O), 242 (57% O), 243 (70% O), 249 (82% Li), 250 (75% O), 251 (63% O), 251 (32% Li), 253 (83% Li), 257 (56% O), 261 (52% Li), 277 (41% O), 288 (46% O), 294 (54% Ni), 295 (58% Li), 295 (40% Ni), 296 (92% O), 310 (94% O), 312 (91% O), 316 (80% O), 317 (56% O), 338 (87% O), 344 (92% O), 348 (59% Li), 360 (56% Li), 400 (97% O), 420 (96% O), 429 (97% O), 433 (78% O), 441 (95% O), 443 (78% Li), 446 (98% O), 446 (65% Li), 475 (96% O), 487 (59% Li), 492 (84% O), 501 (75% Li), 507 (62% O), 510 (59% O), 533 (60% O), 537 (79% O), 538 (75% O), 549 (82% O), 550 (82% O), 552 (78% O), 599 (77% O), 600 (64% O), 611 (79% O), 611 (67% O), 883 (97% O), 885 (98% O), 888 (98% O), 889 (97% O), 896 (60% O), 903 (58% O), 909 (58% O), 916 (57% O), 962 (60% O), 968 (59% O), 973 (61% O), 1031 (57% O), 1034 (58% O), 1048 (58% O), 1056 (55% O), 1082 (56% O). In a polar crystal these are the transverse frequencies.", "Each element's frequency in cm⁻¹, if one of its atoms moved in every primitive cell, all in step, with the other atoms held, as a root mean square over sites and directions: Li 359, Ni 222, P 699 and O 568. The root mean square of all the frequencies at Γ, with the three acoustic ones as zero, is 529 cm⁻¹."], "on_the_method": {"caveats": ["D3's coefficients change steeply with this crystal's size, which may have given it a false cell, energy, modulus or magnetic order."]}}, "run_times": {"this_calculation": ["Our DFT code, PBE+D3 DFPT Γ-point phonons with their ground state (28 atoms, 60 k-points, spin-polarised): 17 min on 16 vCPUs (Intel Xeon)."]}}